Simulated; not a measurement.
{"formula": "Rb2NbCl6", "space_group": "I4/mmm", "property": "a calculation that gave no result", "of": {"calculation": "magnetocrystalline anisotropy", "settings": {"functional": "r2SCAN", "self-consistent": false}}, "method": {"name": "magnetocrystalline anisotropy, for the crystal as relaxed in r²SCAN+rVV10", "program": "dft"}, "notes": ["The remaining notes are on the crystal's structure and ground state.", "Without a U, the gap in r²SCAN+rVV10 of a compound with moments on an open d shell can be several times too narrow.", "r²SCAN+rVV10 can choose the wrong magnetic order, or give one to a crystal that really has none."], "structure": {"cell": {"a": 7.217, "c": 9.487}, "sites": [["Rb", "4d", 0, 0.5, 0.25], ["Nb", "2a", 0, 0, 0], ["Cl", "4e", 0, 0, 0.2507], ["Cl", "8h", 0.2393, 0.2393, 0]], "relaxed_in": "r²SCAN+rVV10", "starting_structure": "a calculated one from the Materials Project"}, "ground_state": {"method": "r²SCAN+rVV10", "program": "dft", "energy_above_hull_meV_per_atom": 0, "magnetic_order": "antiferromagnetic"}, "notes_on_the_results": {"notes": ["The anisotropy is not settled, since the spins' response to spin–orbit coupling could not be solved in second variation. Self-consistent runs, which don't need that response, weren't made."]}, "run_times": {"this_calculation": ["r²SCAN single point with force-theorem magnetic anisotropy, stopped by an error (18 atoms, 32 k-points, spin-polarised): 45 s on 16 vCPUs (AMD EPYC).", "r²SCAN single point (18 atoms, 32 k-points, spin-polarised): 41 s on 4 vCPUs (AMD EPYC).", "pymatgen, Ewald sums of magnetic dipoles: 1 s on 4 vCPUs (AMD EPYC).", "Together these used 15 vCPU-minutes."]}}